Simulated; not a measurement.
{"formula": "BaZnAsF", "space_group": "P4/nmm", "property": "self-trapping of a carrier as a small polaron", "of": {"carrier": "electron"}, "method": {"name": "r²SCAN supercell at one k-point, searched from several distortions in PBEsol, with the carrier's self-interaction avoided by taking its energy from an orbital of the distorted, neutral cell and its forces from a run with a twentieth of it", "program": "VASP 6.6.1, with our DFT code for the permittivities", "known_error": "In 34 cases in oxides and halides, of which only three were free holes, it agreed with measurement on whether a carrier traps itself."}, "notes": ["A starting distortion around a single atom was calculated for Zn and Ba, and for no other element."], "structure": {"origin_choice": 2, "cell": {"a": 4.234, "c": 9.566}, "sites": [["Ba", "2c", 0.25, 0.25, 0.3366], ["Zn", "2a", 0.75, 0.25, 0], ["As", "2c", 0.25, 0.25, 0.8455], ["F", "2b", 0.75, 0.25, 0.5]], "relaxed_in": "r²SCAN", "starting_structure": "a calculated one from the Materials Project"}, "values": {"trapping_energy_eV": 0.0}, "ground_state": {"method": "r²SCAN", "program": "our DFT code", "energy_above_hull_meV_per_atom": 0, "magnetic_order": "none"}, "notes_on_the_results": {"notes": ["The supercell has 48 atoms, and its images lie 9.5 Å apart. In that cell, at one mean-value k-point, away from Γ, VASP relaxed three starting distortions with PBEsol, in which none bound the electron, and then the likeliest of them with r²SCAN. In r²SCAN, at that k-point, the undistorted cell's lowest empty orbital is 69% on Zn, 14% on Ba and 14% on As, counting only what lies within spheres about the atoms, which would miss much of it if it is s-like.", "No self-trapped electron was found. From the likeliest starting structure it spread too far to count as localised in both functionals, even when the forces that it exerts on the atoms were artificially increased. So the trapping energy is given as 0. A large polaron, wider than the cell, isn't ruled out.", "The remaining notes are on the crystal's structure and ground state.", "At its size, the gap in r²SCAN is typically 20 to 40% too narrow, by our tests, and can be under half the real one."]}, "run_times": {"this_property": ["Our DFT code, r²SCAN single point (8 atoms, 64 k-points): 8 s on 4 vCPUs (AMD EPYC).", "Our DFT code, r²SCAN DFPT Γ-point phonons, permittivity and Born charges with their ground state (8 atoms, 256 k-points, further k-points of its own for the field's response): 78 s on 16 vCPUs (AMD EPYC)."]}}